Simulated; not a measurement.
{"formula": "FeAl2Se4", "space_group": "I-4", "property": "effective masses", "method": {"name": "r²SCAN without spin–orbit coupling or phonons, as the bare bands' conductivity masses, averaged over each edge's carriers at 300 K", "program": "The DFT code and BoltzTraP2 26.3.1"}, "notes": ["A carrier's mass is the harmonic mean over directions.", "The distance to the next band is the least at one k-point, among the states within 0.1 eV of the edge.", "The masses are averaged over magnetic domains.", "The moments are held in their order, which a real crystal may have lost at 300 K. Another order, even of nearly the same energy, can halve or double a heavy mass.", "Values are capped at 50 mₑ. A heavier mass is only rough, and the interpolation's noise can make it far too light.", "The remaining notes are on the crystal's structure and ground state.", "r²SCAN can choose the wrong magnetic order, or give one to a crystal that really has none."], "caution": "Some of these results are doubtful; see the notes after them.", "structure": {"cell": {"a": 5.661, "c": 10.698}, "sites": [["Fe", "2a", 0, 0, 0], ["Al", "2b", 0, 0, 0.5], ["Al", "2c", 0, 0.5, 0.25], ["Se", "8g", 0.2414, 0.2479, 0.63]], "relaxed_in": "r²SCAN", "starting_structure": "a calculated one from the Alexandria database"}, "values": {"electron_mass_mₑ": 5.1, "electron_masses_by_direction_mₑ": {"in the ab plane": 7.4, "along c": 3.2}, "electron_density_of_states_mass_mₑ": 4.8, "effective_density_of_conduction_states_at_300_K_per_cm3": 2.6e+20, "distance_to_the_next_conduction_band_of_its_spin_eV": 0.25, "hole_mass_mₑ": 7.5, "hole_masses_by_direction_mₑ": {"in the ab plane": 5.2, "along c": "over 50"}, "hole_density_of_states_mass_mₑ": 9.6, "effective_density_of_valence_states_at_300_K_per_cm3": 7.5e+20, "distance_to_the_next_valence_band_of_its_spin_eV": 0.87}, "ground_state": {"method": "r²SCAN", "program": "dft", "energy_above_hull_meV_per_atom": 13, "magnetic_order": "antiferromagnetic"}, "notes_on_the_results": {"notes": ["Holes: 5.25 mₑ in the ab plane and 58 along c, with a harmonic mean of 7.54. Their density-of-states mass, with all bands and valleys, is 9.63 mₑ. At the edge's own wavevector, the next band of its spin lies 1.14 eV lower. Among the states within 0.1 eV of the edge, that vertical distance falls to about 0.87 eV.", "The gap of these bands, 0.73 eV, is well under HSE06's, 2.88, but HSE06 can overstate the gaps of such compounds, so either may be the nearer.", "The magnetic cell is twice as large as the crystal's primitive cell. That folds the bands, so the next band can be the same one, brought from another wavevector.", "The remaining notes are on the crystal's structure and ground state.", "Without a U, the gap in r²SCAN of a compound with moments on an open d shell can be several times too narrow."], "on_the_method": {"known_error": "We have no test on magnets or on bands as narrow as its electrons' and holes', whose masses depend strongly on the functional, and whose real carriers often hop as small polarons."}}, "run_times": {"this_property": ["r²SCAN single point with band energies, 5 runs (14 atoms, 128 k-points, spin-polarised): from 45 s (bands at 1 k-point) to 2.5 min (bands at 320 k-points) on 16 vCPUs (AMD EPYC), summing to 8.2 min.", "BoltzTraP2, band interpolation and Boltzmann transport (14 atoms, 6 bands, 339 irreducible k-points): 4 s on 4 vCPUs (AMD EPYC).", "Together these used 2.2 vCPU-hours."]}}